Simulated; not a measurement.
{"material": "HfNI on WTeS", "family": "stacked monolayers of unlike semiconductors", "design": {"first": "WTeS", "second": "HfNI"}, "what": "The band offsets of one monolayer on another. The barrier for an electron is the second sheet's conduction edge less the first's, and for a hole the first's valence edge less the second's. Where a sheet's two faces are of different elements, the one named last faces the other sheet. A polar sheet's free structure may be given either way up. No sheet's stability was tested. Structures are Cartesian, in Å.", "method": "Each free sheet is relaxed in r²SCAN+rVV10 within its structure type, after a rough relaxation in PBEsol. Its band edges against the vacuum are HSE06's, with r²SCAN's shift by spin–orbit coupling. A slightly strained common cell, relaxed in r²SCAN+rVV10, adds the dipole that joining makes. It stands for a twisted or incommensurate stack, on which the spacing and binding depend. The sheets' mixing of states and screening of each other are left out, as are excitons, and an alloy is one ordered cell. All is in VASP, without spin polarisation.", "check_against_measurements": {"summary": "No barrier for electrons was scored against a measurement in this family. Five between dichalcogenides of Mo, W or Pt were missed by 0.07 eV on average (Baranowski 2017, Li 2021, Catanzaro 2023, Zhao 2024, Zhang 2025). The one that was found for another sheet, from MoS₂ into BN, is converted from two measurements for holes that disagree (Xing 2020, Huberich 2026), and the calculation is 1.3 eV under their mean. The barrier for holes failed its check, mostly through doubtful measurements that it missed by up to 2.8 eV, as from WSe₂ into SnS₂ (Zribi 2019). It was 0.4 to 0.5 eV too small into BN from three dichalcogenides (Ulstrup 2019, Sushko 2020, Magorrian 2022), and 0.4 too large from MoSe₂ into PbI₂ (Xiao 2020). From WS₂ into GaS it is 0.97 eV, against 0.58 for stoichiometric GaS and 0.92 for a sulphur-poor film (Lu 2021). The least change below is a guess from those misses. No binding energy was checked.", "properties": {"barrier for electrons": {"bar": "unchecked", "least_change_taken_as_resolved": "0.6 eV"}}, "failed": {"barrier for holes": "an error in a change of 1.12 eV, against a bar of 0.35 and 1.07 for predicting no change, mostly through three doubtful measurements among nine"}}, "caution": "Some of these results are doubtful; see the notes after them.", "first": {"name": "WTeS", "formula": "WTeS", "structure_type": "trigonal prisms, like MoS₂", "edges_against_the_facing_vacuum_eV": {"r2SCAN": {"valence": -5.868, "conduction": -4.512}, "HSE06": {"valence": -6.12, "conduction": -4.383}, "HSE06_with_spin_orbit_shift": {"valence": -6.078, "conduction": -4.428}}, "edges_in_this_cell's_zone": ["0.06 Å⁻¹ from Γ", "K"], "gap_eV": 1.649, "least_direct_gap_eV": 1.746, "vacuum_rise_from_far_to_facing_side_eV": 1.481, "before_relaxing": {"symbols": ["S", "W", "Te"], "cell": [[3.1702, 0.0, 0.0], [-1.5851, 2.745474, 0.0], [0.0, 0.0, 17.635568]], "positions": [[0.0, 1.830316, 7.0], [0.0, 0.0, 8.583144], [0.0, 1.830316, 10.635568]]}, "relaxed": {"symbols": ["S", "W", "Te"], "cell": [[3.349885, 0.0, 0.0], [-1.674943, 2.901086, 0.0], [0.0, 0.0, 17.371237]], "positions": [[-0.0, 1.934057, 7.0], [-0.0, 0.0, 8.476005], [-0.0, 1.934057, 10.371237]]}}, "second": {"name": "HfNI", "formula": "HfNI", "structure_type": "like β-ZrNCl", "edges_against_the_facing_vacuum_eV": {"r2SCAN": {"valence": -5.295, "conduction": -4.023}, "HSE06": {"valence": -5.589, "conduction": -3.805}, "HSE06_with_spin_orbit_shift": {"valence": -5.179, "conduction": -3.813}}, "edges_in_this_cell's_zone": ["Γ", "K"], "gap_eV": 1.367, "least_direct_gap_eV": 2.448, "vacuum_rise_from_far_to_facing_side_eV": 0.0, "before_relaxing": {"symbols": ["I", "Hf", "N", "N", "Hf", "I"], "cell": [[3.62, 0.0, 0.0], [-1.81, 3.135012, 0.0], [0.0, 0.0, 21.151908]], "positions": [[1.81, 1.045004, 7.0], [0.0, 0.0, 9.275954], [-0.0, 2.090008, 9.725954], [0.0, 0.0, 11.425954], [-0.0, 2.090008, 11.875954], [1.81, 1.045004, 14.151908]]}, "relaxed": {"symbols": ["I", "Hf", "N", "N", "Hf", "I"], "cell": [[3.686929, 0.0, 0.0], [-1.843465, 3.192975, 0.0], [0.0, 0.0, 20.91939]], "positions": [[1.843465, 1.064325, 7.0], [0.0, -0.0, 9.194117], [0.0, 2.12865, 9.592948], [0.0, -0.0, 11.326442], [0.0, 2.12865, 11.725273], [1.843465, 1.064325, 13.91939]]}}, "alignment": "type II, with electrons in WTeS and holes in HfNI, 0.87 eV apart", "barriers_from_first_into_second_eV": {"electron": 0.501, "hole": -0.783}, "stack": {"principal_strains": [[-0.0146, -0.0146], [0.0152, 0.0152]], "spacing_A": 3.545, "rigid_binding_meV_per_A2": 16.81, "rise_of_second_sheet_by_the_dipole_eV": -0.115, "before_relaxing": {"symbols": ["S", "W", "Te", "S", "W", "Te", "S", "W", "Te", "S", "W", "Te", "S", "W", "Te", "S", "W", "Te", "S", "W", "Te", "S", "W", "Te", "S", "W", "Te", "I", "Hf", "N", "N", "Hf", "I", "I", "Hf", "N", "N", "Hf", "I", "I", "Hf", "N", "N", "Hf", "I", "I", "Hf", "N", "N", "Hf", "I", "I", "Hf", "N", "N", "Hf", "I", "I", "Hf", "N", "N", "Hf", "I", "I", "Hf", "N", "N", "Hf", "I"], "cell": [[9.903274, 0.0, 0.0], [-4.951638, 8.576489, 0.0], [0.0, 0.0, 27.827627]], "positions": [[0.0, 1.905886, 10.371237], [0.0, 0.0, 8.895232], [0.0, 1.905886, 7.0], [-1.650546, 4.764716, 10.371237], [-1.650546, 2.85883, 8.895232], [-1.650546, 4.764716, 7.0], [-3.301092, 7.623545, 10.371237], [-3.301092, 5.717659, 8.895232], [-3.301092, 7.623545, 7.0], [3.301092, 1.905886, 10.371237], [3.301091, 0.0, 8.895232], [3.301092, 1.905886, 7.0], [1.650546, 4.764716, 10.371237], [1.650545, 2.85883, 8.895232], [1.650546, 4.764716, 7.0], [-0.0, 7.623545, 10.371237], [-0.0, 5.717659, 8.895232], [-0.0, 7.623545, 7.0], [6.602183, 1.905886, 10.371237], [6.602183, 0.0, 8.895232], [6.602183, 1.905886, 7.0], [4.951637, 4.764716, 10.371237], [4.951637, 2.85883, 8.895232], [4.951637, 4.764716, 7.0], [3.301091, 7.623545, 10.371237], [3.301091, 5.717659, 8.895232], [3.301091, 7.623545, 7.0], [3.846883, 4.662447, 20.827627], [5.969013, 5.070851, 18.63351], [5.261637, 3.02883, 18.234679], [5.969013, 5.070851, 16.501185], [5.261637, 3.02883, 16.102354], [3.846883, 4.662447, 13.908237], [4.55426, 0.986809, 20.827627], [6.67639, 1.395213, 18.63351], [1.017376, 7.929681, 18.234679], [6.67639, 1.395213, 16.501185], [1.017376, 7.929681, 16.102354], [4.55426, 0.986809, 13.908237], [0.309999, 5.88766, 20.827627], [2.43213, 6.296064, 18.63351], [1.724753, 4.254043, 18.234679], [2.43213, 6.296064, 16.501185], [1.724753, 4.254043, 16.102354], [0.309999, 5.88766, 13.908237], [1.017376, 2.212021, 20.827627], [3.139507, 2.620425, 18.63351], [2.43213, 0.578404, 18.234679], [3.139507, 2.620425, 16.501185], [2.43213, 0.578404, 16.102354], [1.017376, 2.212021, 13.908237], [-3.226885, 7.112872, 20.827627], [-1.104754, 7.521276, 18.63351], [-1.812131, 5.479255, 18.234679], [-1.104754, 7.521276, 16.501185], [-1.812131, 5.479255, 16.102354], [-3.226885, 7.112872, 13.908237], [7.383766, 3.437234, 20.827627], [-0.397377, 3.845638, 18.63351], [8.79852, 1.803617, 18.234679], [-0.397377, 3.845638, 16.501185], [8.79852, 1.803617, 16.102354], [7.383766, 3.437234, 13.908237], [3.139506, 8.338085, 20.827627], [0.31, 0.17, 18.63351], [4.55426, 6.704468, 18.234679], [0.31, 0.17, 16.501185], [4.55426, 6.704468, 16.102354], [3.139506, 8.338085, 13.908237]]}, "relaxed": {"symbols": ["S", "W", "Te", "S", "W", "Te", "S", "W", "Te", "S", "W", "Te", "S", "W", "Te", "S", "W", "Te", "S", "W", "Te", "S", "W", "Te", "S", "W", "Te", "I", "Hf", "N", "N", "Hf", "I", "I", "Hf", "N", "N", "Hf", "I", "I", "Hf", "N", "N", "Hf", "I", "I", "Hf", "N", "N", "Hf", "I", "I", "Hf", "N", "N", "Hf", "I", "I", "Hf", "N", "N", "Hf", "I", "I", "Hf", "N", "N", "Hf", "I"], "cell": [[9.903274, 0.0, 0.0], [-4.951638, 8.576489, 0.0], [0.0, 0.0, 27.811686]], "positions": [[-0.006623, 1.903603, 10.409353], [-0.001861, 0.000483, 8.914], [-0.001625, 1.907872, 7.001693], [-1.649116, 4.76872, 10.417162], [-1.65323, 2.860358, 8.921623], [-1.64881, 4.765139, 7.003185], [-3.302076, 7.628735, 10.40032], [6.604652, 5.718682, 8.918017], [-3.29961, 7.62453, 7.0], [3.297764, 1.908131, 10.416477], [3.302939, 0.002526, 8.919641], [3.300928, 1.907269, 7.003703], [1.652086, 4.762191, 10.419124], [1.648572, 2.858711, 8.921388], [1.649605, 4.763842, 7.003446], [0.00041, 7.624796, 10.418042], [0.001586, 5.718016, 8.922697], [0.000607, 7.623112, 7.003515], [6.601486, 1.903242, 10.418722], [6.6017, -0.000689, 8.92084], [6.601539, 1.90581, 7.004416], [4.957905, 4.765984, 10.409993], [4.951917, 2.857906, 8.922564], [4.952672, 4.763231, 7.002201], [3.303033, 7.617638, 10.403694], [3.301737, 5.713825, 8.918998], [3.29946, 7.621838, 7.000695], [3.846874, 4.662617, 20.81164], [5.968879, 5.070052, 18.629882], [5.262071, 3.028463, 18.245254], [5.967411, 5.068507, 16.521426], [5.261677, 3.028295, 16.13211], [3.837294, 4.66283, 13.95779], [4.554158, 0.986811, 20.811686], [6.676085, 1.395027, 18.629784], [1.017274, 7.929688, 18.24496], [6.674965, 1.396274, 16.521433], [1.0169, 7.93015, 16.131652], [4.557809, 0.98369, 13.950552], [0.310106, 5.887504, 20.811376], [2.431421, 6.296009, 18.629448], [1.724466, 4.253486, 18.243822], [2.430743, 6.296695, 16.520495], [1.724917, 4.253963, 16.130676], [0.308554, 5.886567, 13.949805], [1.017244, 2.211957, 20.811444], [3.139925, 2.620676, 18.629854], [2.432731, 0.578763, 18.245189], [3.141377, 2.61952, 16.521193], [2.433279, 0.578776, 16.132788], [1.025327, 2.213502, 13.95883], [-3.226882, 7.112813, 20.811652], [-1.104496, 7.521162, 18.629485], [-1.81262, 5.47937, 18.244202], [-1.103283, 7.521757, 16.520308], [-1.812424, 5.478975, 16.131329], [-3.22666, 7.10474, 13.970856], [7.383998, 3.437201, 20.811373], [-0.397451, 3.845691, 18.628757], [8.798749, 1.80332, 18.243955], [-0.397875, 3.846051, 16.51945], [8.79823, 1.803818, 16.13207], [7.383011, 3.437768, 13.951941], [3.139512, 8.337963, 20.811444], [0.310556, 0.170459, 18.629535], [4.554089, 6.704819, 18.244638], [0.311413, 0.170732, 16.521312], [4.553986, 6.704419, 16.133652], [3.139742, 8.347756, 13.966373]]}}, "notes_on_the_results": {"warnings": ["One barrier is too near zero for this method to settle the type of alignment."]}, "run_times": ["r²SCAN+rVV10 relaxation of a free sheet in VASP, on 10×10 k-points (3 atoms): 247 s on 16 vCPUs (Intel Xeon).", "r²SCAN and HSE06 bands of a free sheet in VASP, on 18×18 k-points (3 atoms): 421 s on 16 vCPUs (AMD EPYC).", "r²SCAN bands of a free sheet with spin–orbit coupling in VASP, on 36×36 k-points (3 atoms): 406 s on 16 vCPUs (Intel Xeon).", "r²SCAN+rVV10 relaxation of a free sheet in VASP, on 9×9 k-points (6 atoms): 476 s on 16 vCPUs (Intel Xeon).", "r²SCAN and HSE06 bands of a free sheet in VASP, on 12×12 k-points (6 atoms): 1,284 s on 16 vCPUs (AMD EPYC).", "r²SCAN bands of a free sheet with spin–orbit coupling in VASP, on 24×24 k-points (6 atoms): 400 s on 16 vCPUs (AMD EPYC).", "r²SCAN+rVV10 search for the stack's spacing in VASP, on 3×3 k-points (69 atoms): 3,112 s on 16 vCPUs (Intel Xeon).", "r²SCAN+rVV10 relaxation of the stack in VASP, on 3×3 k-points (69 atoms): 5,836 s on 16 vCPUs (AMD EPYC).", "r²SCAN+rVV10 energy and dipole of the stack in VASP, on 3×3 k-points (69 atoms): 2,754 s on 16 vCPUs (Intel Xeon).", "r²SCAN+rVV10 energy and dipole of the stack's lower sheet in VASP, on 3×3 k-points (27 atoms): 655 s on 16 vCPUs (Intel Xeon).", "r²SCAN+rVV10 energy and dipole of the stack's upper sheet in VASP, on 3×3 k-points (42 atoms): 1,596 s on 16 vCPUs (AMD EPYC)."]}